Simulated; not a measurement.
{"formula": "SnSb4Se7", "space_group": "P2_1/m", "property": "Mössbauer parameters", "of": {"nucleus": "119Sn"}, "method": {"name": "r²SCAN+rVV10", "program": "dft", "known_error": "In our tests its isomer shifts missed 27 measured ones by 0.12 mm/s on average, and its splittings were typically a quarter off, and too large for tin(II)."}, "notes": ["The parameters are for atoms at rest. Velocities are for the γ ray of 23.87 keV. The splitting has the sign of eQVzz, for the excited level's tabulated quadrupole moment Q of −132 mb (Stone, IAEA, INDC(NDS)-0833, 2021).", "The isomer shift is against CaSnO₃ or SnO₂, from the density at the nucleus by a straight line that is fitted to the measured shifts of 27 sites. How well it ranks similar crystals hasn't been tested.", "Spin–orbit coupling is left out, which can move the gradients at and beside Sn and Sb. In our tests it moved some heavy elements' by next to nothing, and Bi's in Bi₂Se₃ by over half."], "caution": "The crystal's structure or ground state is in some doubt; see the notes after the results.", "values": {"sites": {"Sn": {"isomer_shift_mm_per_s": 3.5, "quadrupole_splitting_mm_per_s": 0.71, "Vzz_1e21_V_per_m2": -8.6, "asymmetry": 0.1, "Vzz_axis": "at 36° to its shortest bond (to Se)"}}}, "structure": {"cell": {"a": 11.651, "b": 4.019, "c": 14.764, "beta": 104.55}, "sites": [["Sn", "2e", 0.1232, 0.25, 0.2809], ["Sb", "2e", 0.4238, 0.25, 0.8779], ["Sb", "2e", 0.5526, 0.25, 0.617], ["Sb", "2e", 0.8341, 0.25, 0.0248], ["Sb", "2e", 0.8455, 0.25, 0.4612], ["Se", "2e", 0.0241, 0.25, 0.8939], ["Se", "2e", 0.0171, 0.25, 0.6143], ["Se", "2e", 0.2689, 0.25, 0.4605], ["Se", "2e", 0.3869, 0.25, 0.0442], ["Se", "2e", 0.5568, 0.25, 0.3204], ["Se", "2e", 0.7278, 0.25, 0.7643], ["Se", "2e", 0.7485, 0.25, 0.1761]], "relaxed_in": "r²SCAN+rVV10", "starting_structure": "a guess, made by putting other elements into another crystal's structure, and relaxing or resizing it with learned potentials"}, "ground_state": {"method": "r²SCAN+rVV10", "program": "dft", "energy_above_hull_meV_per_atom": 8, "magnetic_order": "none"}, "notes_on_the_results": {"notes": ["By Löwdin's projections, Sn's valence shell holds 1.86 s and 1.79 p electrons, of which the p orbital along the axis of Vzz holds 0.67 electrons, and the two across it 0.56 each on average. These counts move charge from anions to cations, so they compare only between sites with like neighbours, and to about 0.03 electron. In our tests an imbalance of under 0.2 electron followed the gradient poorly. In a few test crystals an s electron was worth about +3.6 mm/s of shift, and a p electron −0.4.", "The remaining notes are on the crystal's structure and ground state.", "In r²SCAN+rVV10, a gap as narrow as this crystal's is often half the real one, or less."]}, "run_times": {"this_property": ["r²SCAN+rVV10 single point with electric field gradients (24 atoms, 60 k-points): 27 s on 16 vCPUs (Intel Xeon).", "r²SCAN+rVV10 single point (24 atoms, 60 k-points): 33 s on 16 vCPUs (AMD EPYC).", "Together these used 16 vCPU-minutes."]}}